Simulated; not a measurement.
{"formula": "Tb3Ni13B2", "space_group": "P6/mmm", "property": "orbital make-up of the electronic states", "method": {"name": "r²SCAN, with Löwdin's projections of the states", "program": "our DFT code", "known_error": "In our tests on 61 crystals, our DFT code and VASP agreed within 0.05 eV on a centre and 1 point on a share nine times in ten, but another choice of orbitals often changes a share by 10 to 60% of itself, and typically moves a centre by 0.1 eV, or by 0.3 for an early metal's d and 0.7 for a metal's p."}, "notes": ["Our DFT code projects the states on free atoms' orbitals, made orthogonal by Löwdin's method, and our own script averages over energy, so counts and shares are approximate.", "A shell's centre is the mean energy of the middle 80% of its filled states, over all its element's atoms, and its marks are the means around their 10% and 90% points. Its count includes its share of the bonds, so a formally empty shell has one too.", "Energies are from the Fermi level, and states are counted down to −12 eV, or −17 for Tb 5d and B 2p. A shell may have gaps between its marks, so its centre is a mean and needn't be a level. Weight in a distant band can pull a mark far out, and the centre too.", "Densities of states are of both spins, and are converged to about 5%, except beside narrow peaks and in dips. Those at the Fermi level are averaged over about 0.1 eV, so beside a steep edge they take in its tail.", "The rest of the states lies in shells that aren't named, such as most elements' outer s, or in no orbital, as between the atoms. Most metals' empty p shells aren't projected on, so their neighbours' counts and shares take in part of that weight.", "The d shell of Tb is wide enough to take in part of the neighbours' states, so its weight in the filled states and at the Fermi level can be too high.", "The remaining notes are on the crystal's structure and ground state.", "Tb is calculated as trivalent, with its 4f electrons held in the core, so their moment and levels are left out. Its PAW file is pslibrary's, regenerated with an added f projector that was set by agreement with VASP."], "caution": "The crystal's structure or ground state is in some doubt; see the notes after the results.", "structure": {"cell": {"a": 4.909, "c": 10.799}, "sites": [["Tb", "1a", 0, 0, 0], ["Tb", "2e", 0, 0, 0.3274], ["Ni", "3g", 0.5, 0, 0.5], ["Ni", "4h", "1/3", "2/3", 0.3198], ["Ni", "6i", 0.5, 0, 0.1338], ["B", "2c", "1/3", "2/3", 0]], "relaxed_in": "r²SCAN", "starting_structure": "a measured one from the Crystallography Open Database"}, "values": {"filled_shells": {"Tb 5d": {"electrons_per_atom": 2.3, "centre_eV": -2.96, "lower_mark_eV": -5.9, "upper_mark_eV": -0.8}, "Ni 3d": {"electrons_per_atom": 8.8, "centre_eV": -2.08, "lower_mark_eV": -3.8, "upper_mark_eV": -0.7}, "B 2p": {"electrons_per_atom": 2.7, "centre_eV": -4.47, "lower_mark_eV": -6.8, "upper_mark_eV": -1.4}}, "states_at_the_fermi_level_per_eV_per_atom": 0.52, "mean_states_per_eV_per_atom_in_ranges_from_the_fermi_level": {"−1.5 to 0 eV": 1.61, "−0.3 to 0 eV": 0.61, "0 to 0.3 eV": 0.55, "0 to 1.5 eV": 0.52}, "shares_at_the_fermi_level_percent": {"Ni 3d": 73, "Tb 5d": 9, "B 2p": 4, "the rest": 15}, "states_at_the_fermi_level_per_eV_per_atom_of_its_element": {"Tb 5d": 0.27, "Ni 3d": 0.52, "B 2p": 0.18}}, "ground_state": {"method": "r²SCAN", "program": "our DFT code", "energy_above_hull_meV_per_atom": 3, "magnetic_order_without_4f_moments": "antiferromagnetic", "kind_of_order_is_decided_in_this_method": false}, "notes_on_the_results": {"notes": ["Within 1.5 eV of the Fermi level the density of states, per eV and atom and averaged over about 0.1 eV, is highest (2.30) at −1.35 eV. Within 1.5 eV of the Fermi level it is lowest (0.36) at +1.00 eV.", "The remaining notes are on the crystal's structure and ground state.", "The magnetic order is undecided, since the lowest states are too close to rank with confidence. DFT often gives a metal weak moments, outside its 4f shells, that the real one lacks, so this one's may not be real. In the real crystal, ordered 4f spins can induce such weak moments, and set their order."]}, "run_times": {"this_property": ["Our DFT code, r²SCAN single point with density of states (36 atoms, 192 k-points, 768-point k-mesh for the density of states, spin-polarised): 4.3 min on 16 vCPUs (AMD EPYC)."]}}